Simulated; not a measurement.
{"formula": "Zr6IrZn3", "space_group": "P2_1/m", "property": "orbital make-up of the electronic states", "method": {"name": "r²SCAN, with Löwdin's projections of the states", "program": "our DFT code", "known_error": "In our tests on 61 crystals, our DFT code and VASP agreed within 0.05 eV on a centre and 1 point on a share nine times in ten, but another choice of orbitals often changes a share by 10 to 60% of itself, and typically moves a centre by 0.1 eV, or by 0.3 for an early metal's d and 0.7 for a metal's p."}, "notes": ["Our DFT code projects the states on free atoms' orbitals, made orthogonal by Löwdin's method, and our own script averages over energy, so counts and shares are approximate.", "A shell's centre is the mean energy of the middle 80% of its filled states, over all its element's atoms, and its marks are the means around their 10% and 90% points. Its count includes its share of the bonds, so a formally empty shell has one too.", "In our tests against measurement (in arXiv:1505.05245 and arXiv:2007.11150), r²SCAN put the d states of Zn and Cd 1.6 to 3.2 eV too high.", "Energies are from the Fermi level, and states are counted down to −12 eV, or −17 for Zr 4d and Zn 3d. A shell may have gaps between its marks, so its centre is a mean and needn't be a level. Weight in a distant band can pull a mark far out, and the centre too.", "Densities of states are of both spins, and are converged to about 5%, except beside narrow peaks and in dips. Those at the Fermi level are averaged over about 0.1 eV, so beside a steep edge they take in its tail.", "The rest of the states lies in shells that aren't named, such as most elements' outer s, or in no orbital, as between the atoms. Most metals' empty p shells aren't projected on, so their neighbours' counts and shares take in part of that weight.", "These states are calculated without spin–orbit coupling, which would split Ir 5d."], "caution": "The crystal's structure or ground state is in some doubt; see the notes after the results.", "values": {"filled_shells": {"Zr 4d": {"electrons_per_atom": 3.3, "centre_eV": -1.76, "lower_mark_eV": -4.5, "upper_mark_eV": -0.3}, "Ir 5d": {"electrons_per_atom": 7.9, "centre_eV": -3.5, "lower_mark_eV": -4.4, "upper_mark_eV": -2.2}, "Zn 3d": {"electrons_per_atom": 9.9, "centre_eV": -7.2, "lower_mark_eV": -7.5, "upper_mark_eV": -6.9}}, "states_at_the_fermi_level_per_eV_per_atom": 0.73, "mean_states_per_eV_per_atom_in_ranges_from_the_fermi_level": {"−1.5 to 0 eV": 0.86, "−0.3 to 0 eV": 0.76, "0 to 0.3 eV": 0.73, "0 to 1.5 eV": 0.84}, "shares_at_the_fermi_level_percent": {"Zr 4d": 77, "Ir 5d": 4, "Zn 3d": 1, "the rest": 18}, "states_at_the_fermi_level_per_eV_per_atom_of_its_element": {"Zr 4d": 0.94, "Ir 5d": 0.33, "Zn 3d": 0.015}}, "structure": {"cell": {"a": 8.192, "b": 4.809, "c": 10.167, "beta": 106.91}, "sites": [["Zr", "2e", 0.0446, 0.25, 0.4088], ["Zr", "2e", 0.2569, 0.25, 0.9927], ["Zr", "2e", 0.3699, 0.25, 0.3227], ["Zr", "2e", 0.4146, 0.25, 0.625], ["Zr", "2e", 0.6615, 0.25, 0.1954], ["Zr", "2e", 0.8356, 0.25, 0.8213], ["Ir", "2e", 0.5493, 0.25, 0.9051], ["Zn", "2e", 0.1058, 0.25, 0.7024], ["Zn", "2e", 0.7317, 0.25, 0.5222], ["Zn", "2e", 0.978, 0.25, 0.1181]], "relaxed_in": "r²SCAN", "starting_structure": "a calculated one from the Alexandria database"}, "ground_state": {"method": "r²SCAN", "program": "our DFT code", "energy_above_hull_meV_per_atom": 89, "magnetic_order": "antiferromagnetic", "kind_of_order_is_decided_in_this_method": false}, "notes_on_the_results": {"notes": ["Within 1.5 eV of the Fermi level the density of states, per eV and atom and averaged over about 0.1 eV, is highest (1.12) at −0.50 eV. Within 1.5 eV of the Fermi level it is lowest (0.69) at +0.10 eV.", "The remaining notes are on the crystal's structure and ground state.", "The magnetic order is undecided, since the lowest states are too close to rank with confidence. Only some starts reach its moments, and DFT often gives such a metal moments that the real one lacks, so this one's may not be real."]}, "run_times": {"this_property": ["Our DFT code, r²SCAN single point with density of states, 2 runs (40 atoms, 96 k-points, 490-point k-mesh for the density of states, spin-polarised): 13 to 29 min each on 16 vCPUs (Intel Xeon)."]}}